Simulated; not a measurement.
{"formula": "MgOsO4", "space_group": "Cmmm", "property": "electric field gradients and quadrupole couplings", "method": {"name": "r²SCAN", "program": "dft", "known_error": "These runs use's own PAW data, which differ from the ground state's."}, "notes": ["The gradients are for atoms at rest. Vzz is the tensor's principal value of largest size. A coupling is the size of eQVzz/h, for the isotope's tabulated quadrupole moment Q (Stone, IAEA, INDC(NDS)-0833, 2021). A site's number counts its element's sites in the structure's order.", "Spin–orbit coupling is left out, which can move the gradients at and beside Os. In our tests it moved some heavy elements' by next to nothing, and Bi's in Bi₂Se₃ by over half.", "We haven't compared a gradient at Os with measurement, so the known error doesn't cover it."], "caution": "Some of these results are doubtful; see the notes after them.", "structure": {"cell": {"a": 6.386, "b": 6.496, "c": 3.132}, "sites": [["Mg", "2a", 0, 0, 0], ["Os", "2c", 0.5, 0, 0.5], ["O", "4h", 0.2194, 0, 0.5], ["O", "4i", 0, 0.3112, 0]], "relaxed_in": "r²SCAN", "starting_structure": "a calculated one, made by putting other elements into a structure from the Materials Project or the Crystallography Open Database and relaxing it with the learned potential PET-OMat"}, "values": {"sites": {"Mg": {"Vzz_1e21_V_per_m2": -1.96, "asymmetry": 0.18, "isotope": "25Mg", "quadrupole_coupling_size_MHz": 9.42, "highest_NQR_line_MHz": 2.81}, "Os": {"Vzz_1e21_V_per_m2": -8.78, "asymmetry": 0.22, "Vzz_axis": "along c", "isotope": "189Os", "quadrupole_coupling_size_MHz": 183, "highest_NQR_line_MHz": 92.0}, "O1": {"Vzz_1e21_V_per_m2": -1.46, "asymmetry": 0.88, "isotope": "17O", "quadrupole_coupling_size_MHz": 0.904, "highest_NQR_line_MHz": 0.244}, "O2": {"Vzz_1e21_V_per_m2": 5.84, "asymmetry": 0.46, "isotope": "17O", "quadrupole_coupling_size_MHz": 3.62, "highest_NQR_line_MHz": 1.04}}}, "ground_state": {"method": "r²SCAN", "program": "dft", "energy_above_hull_meV_per_atom": 5, "magnetic_order": "none"}, "notes_on_the_results": {"notes": ["By Löwdin's projections in the DFT code, Os's d orbitals hold 5.63 electrons, and dxy + dx²−y² − (dxz + dyz)/2 − dz² is −0.26, with z along the axis of Vzz. These counts move charge from anions to cations, so they compare only between sites with like neighbours, and to about 0.03 electron. A positive imbalance makes Vzz more positive, but uneven p orbitals, which aren't counted, often outweigh it.", "Where the asymmetry is near 1, Vzz's sign and axis say little.", "The remaining notes are on the crystal's structure and ground state.", "In r²SCAN, a gap as narrow as this crystal's is often half the real one, or less."]}, "run_times": {"this_property": ["r²SCAN single point with electric field gradients (6 atoms, 576 k-points): 22 s on 4 vCPUs (Intel Xeon).", "r²SCAN single point (6 atoms, 576 k-points): 8 s on 4 vCPUs (Intel Xeon).", "Together these used 2.0 vCPU-minutes."]}}